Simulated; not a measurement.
{"formula": "BaVN2", "space_group": "Cmce", "property": "orbital make-up of the electronic states", "method": {"name": "r²SCAN, with Löwdin's projections of the states", "program": "our DFT code", "known_error": "In our tests on 61 crystals, our DFT code and VASP agreed within 0.05 eV on a centre and 1 point on a share nine times in ten, but another choice of orbitals often changes a share by 10 to 60% of itself, and typically moves a centre by 0.1 eV, or by 0.3 for an early metal's d and 0.7 for a metal's p."}, "notes": ["Our DFT code projects the states on free atoms' orbitals, made orthogonal by Löwdin's method, and our own script averages over energy, so counts and shares are approximate.", "A shell's centre is the mean energy of the middle 80% of its filled states, over all its element's atoms, and its marks are the means around their 10% and 90% points. Its count includes its share of the bonds, so a formally empty shell has one too.", "What a shell has below the lowest energy that is counted, as in the 2s bands of N, O and F, is left out, so its count can be short.", "Energies are from the valence-band top, and states are counted down to −12 eV, or −17 for Ba 5p. A shell may have gaps between its marks, so its centre is a mean and needn't be a level. Weight in a distant band can pull a mark far out, and the centre too.", "The shares of the highest filled and the lowest empty state are means over any states that are degenerate with them. Those within 0.3 eV can differ, since a flatter band nearby can outweigh that state.", "The rest of the states lies in shells that aren't named, such as most elements' outer s, or in no orbital, as between the atoms. Most metals' empty p shells aren't projected on, so their neighbours' counts and shares take in part of that weight.", "The empty d shell of Ba is projected on for the shares, and not for the counts.", "The d shell of Ba is wide enough to take in part of the neighbours' states, so its weight in the filled states can be too high.", "These states are calculated without spin–orbit coupling, which would split Ba 5p."], "caution": "The crystal's structure or ground state is in some doubt; see the notes after the results.", "structure": {"cell": {"a": 5.785, "b": 11.855, "c": 7.709}, "sites": [["Ba", "8f", 0, 0.1692, 0.0701], ["V", "8f", 0, 0.0549, 0.642], ["N", "8e", 0.25, 0.3838, 0.25], ["N", "8f", 0, 0.1032, 0.412]], "relaxed_in": "r²SCAN", "starting_structure": "a calculated one from the Materials Project"}, "values": {"filled_shells": {"Ba 5p": {"electrons_per_atom": 5.9, "centre_eV": -13.81, "lower_mark_eV": -15.2, "upper_mark_eV": -13.1}, "V 3d": {"electrons_per_atom": 3.3, "centre_eV": -3.78, "lower_mark_eV": -5.4, "upper_mark_eV": -0.3}, "N 2p": {"electrons_per_atom": 4.2, "centre_eV": -4.13, "lower_mark_eV": -5.3, "upper_mark_eV": -2.8}}, "shares_within_0.3_eV_of_the_valence_band_top_percent": {"V 3d": 73, "Ba 5d": 13, "N 2p": 8, "the rest": 7}, "shares_within_0.3_eV_of_the_conduction_band_bottom_percent": {"V 3d": 77, "Ba 5d": 10, "N 2p": 9, "the rest": 4}, "shares_of_the_highest_filled_state_percent": {"V 3d": 78, "N 2p": 10, "Ba 5d": 5, "the rest": 7}, "shares_of_the_lowest_empty_state_percent": {"V 3d": 85, "N 2p": 6, "Ba 5d": 5, "the rest": 4}}, "ground_state": {"method": "r²SCAN", "program": "our DFT code", "energy_above_hull_meV_per_atom": 25, "magnetic_order": "none"}, "notes_on_the_results": {"notes": ["The highest energy at which Ba 5p holds most of the states is −13.02 eV, and the next band begins 7.40 eV above that.", "The remaining notes are on the crystal's structure and ground state.", "In r²SCAN, a gap as narrow as this crystal's is often half the real one, or less."]}, "run_times": {"this_property": ["Our DFT code, r²SCAN single point with density of states, 2 runs (16 atoms, 144 k-points, 968-point k-mesh for the density of states): 32 to 36 s each on 16 vCPUs (AMD EPYC).", "Of these, the runs added for the analysis of the shells (methods run: r²SCAN) used 9.6 vCPU-minutes.", "Of these, the runs added for the analysis of the band edges (methods run: r²SCAN) used 8.5 vCPU-minutes.", "A calculation may also rest on runs that weren't added for it."]}}